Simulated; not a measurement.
{"formula": "C10H12AgN3O6", "space_group": "P-1", "property": "band gap", "method": {"name": "HSE06, without phonons or spin–orbit coupling, but for the values that name the coupling", "program": "dft", "known_error": ""}, "notes": ["Coordinates of k are in the reciprocal axes of the conventional cell."], "values": {"band_gap_eV": 3.72, "gap_type": "indirect", "valence_top_at": "zone-boundary point k = (0.5, 0.5, 0.5)", "conduction_bottom_at": "zone-boundary point k = (0, 0.5, 0.5)", "least_direct_gap_eV": 3.76, "least_direct_gap_at": "zone-boundary point k = (0.5, 0.5, 0.5)", "band_gap_with_spin_orbit_eV": 3.7}, "structure": {"cell": {"a": 7.751, "b": 8.441, "c": 10.298, "alpha": 80.69, "beta": 70.34, "gamma": 73.93}, "sites": [["Ag", "2i", 0.1939, 0.0381, 0.4413], ["C", "2i", 0.0233, 0.6699, 0.6964], ["C", "2i", 0.0223, 0.1957, 0.0676], ["C", "2i", 0.0921, 0.6467, 0.9097], ["C", "2i", 0.1075, 0.1097, 0.1654], ["C", "2i", 0.1121, 0.5763, 0.7906], ["C", "2i", 0.3389, 0.9492, 0.6926], ["C", "2i", 0.438, 0.8561, 0.7817], ["C", "2i", 0.4415, 0.356, 0.3763], ["C", "2i", 0.457, 0.7437, 0.5405], ["C", "2i", 0.4513, 0.3015, 0.2535], ["O", "2i", 0.0711, 0.3001, 0.615], ["O", "2i", 0.1583, 0.6649, 0.191], ["O", "2i", 0.1985, 0.7466, 0.3659], ["O", "2i", 0.2187, 0.4212, 0.7668], ["O", "2i", 0.4202, 0.924, 0.8955], ["O", "2i", 0.4649, 0.3156, 0.9365], ["N", "2i", 0.082, 0.1761, 0.2824], ["N", "2i", 0.0971, 0.7039, 0.3133], ["N", "2i", 0.347, 0.8936, 0.576], ["H", "2i", 0.0388, 0.6212, 0.6008], ["H", "2i", 0.0453, 0.1392, 0.9741], ["H", "2i", 0.1628, 0.5776, 0.9831], ["H", "2i", 0.1732, 0.373, 0.7062], ["H", "2i", 0.1977, -0.0136, 0.1512], ["H", "2i", 0.2503, 0.0712, 0.7177], ["H", "2i", 0.3557, 0.4768, 0.4077], ["H", "2i", 0.3751, 0.3776, 0.1856], ["H", "2i", 0.3901, 0.3209, 0.8763], ["H", "2i", 0.4117, 0.6696, 0.123], ["H", "2i", 0.4802, 0.8403, 0.9581], ["H", "2i", 0.4608, 0.7046, 0.4443]], "relaxed_in": "r²SCAN+rVV10", "starting_structure": "a measured one from the Crystallography Open Database"}, "ground_state": {"method": "r²SCAN+rVV10", "program": "dft", "energy_above_hull_meV_per_atom": 343, "band_gap_eV": 2.65, "magnetic_order": "none"}, "notes_on_the_results": {"notes": ["The gap with spin–orbit coupling is HSE06's, less the 0.02 eV that the coupling takes from the gap in r²SCAN on this structure.", "The remaining notes are on the crystal's structure and ground state.", "Its volume ends 8% smaller than in the measured structure from which it began. The calculation leaves out thermal and zero-point expansion."]}, "run_times": {"this_property": ["HSE06 single point with band energies (64 atoms, 18 k-points, bands at 6 k-points): 46 s on 32 vCPUs (Intel Xeon).", "r²SCAN single point, 2 runs (64 atoms): 15 s (18 k-points) and 27 s (75 k-points) on 16 vCPUs (Intel Xeon).", "r²SCAN single point with band energies, 2 runs (64 atoms, 18 k-points): 18 s (bands at 94 k-points) and 29 s (bands at 45 k-points) on 16 vCPUs.", "r²SCAN+SOC single point with band energies (64 atoms, 18 k-points, with a search for the band edges over many further k-points): 43 s on 16 vCPUs (Intel Xeon).", "Together these used 60 vCPU-minutes.", "Of these, the runs added for a study of the band edges with spin–orbit coupling (methods run: r²SCAN, r²SCAN+SOC) used 35 vCPU-minutes.", "A calculation may also rest on runs that weren't added for it."]}}